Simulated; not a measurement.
{"formula": "KCuThS3", "space_group": "Cmcm", "property": "spin–orbit splittings at the band edges", "method": {"name": "r²SCAN with spin–orbit coupling", "program": "dft", "known_error": "In our tests on 11 semiconductors with no atom heavier than tellurium, r²SCAN's split-off energies were typically 5% under the measured ones (in Carrier and Wei, arXiv:cond-mat/0403409), while its gaps are usually too narrow, and its spin splittings have had only one test against measurement (Sakano et al., arXiv:1205.3005)."}, "notes": ["The bands, and so the gap, were made self-consistent with spin–orbit coupling, with no atom moved.", "The crystal has an inversion, which with time reversal keeps every level twofold, so no band's spins are split.", "Coordinates of k are in the reciprocal axes of the conventional cell.", "The remaining notes are on the crystal's structure and ground state.", "r²SCAN puts Cu's and Ag's filled d levels too high, so such a compound's gap is typically 0.6 to 1.1 eV too narrow, and can close."], "structure": {"cell": {"a": 4.085, "b": 13.931, "c": 10.594}, "sites": [["K", "4c", 0, 0.256, 0.25], ["Cu", "4c", 0, 0.5314, 0.25], ["Th", "4a", 0, 0, 0], ["S", "4c", 0, 0.936, 0.25], ["S", "8f", 0, 0.3747, 0.5701]], "relaxed_in": "r²SCAN", "starting_structure": "a measured one from the Crystallography Open Database"}, "values": {"r²SCAN_gap_without_the_coupling_eV": 2.26, "r²SCAN_gap_with_the_coupling_eV": 2.24, "valence_top_at": "Γ", "conduction_bottom_at": "zone-boundary point k = (0, 1, 0)", "valence_spin_splitting_meV": 0, "valence_spin_splitting_coefficient_α_eV_Å": 0, "conduction_spin_splitting_meV": 0, "conduction_spin_splitting_coefficient_α_eV_Å": 0}, "measured": ["Measured: optical gap 2.95 eV (at an unstated temperature, by optical spectroscopy)."], "ground_state": {"method": "r²SCAN", "program": "dft", "energy_above_hull_meV_per_atom": 0, "magnetic_order": "none"}, "notes_on_the_results": {"notes": ["Without the coupling, neither edge is a threefold level that lies clear of the other bands, so no split-off energy is given."]}, "run_times": {"this_property": ["r²SCAN+SOC single point with band energies (12 atoms, 48 k-points, with a search for the band edges over many further k-points): 19 s on 16 vCPUs (AMD EPYC)."]}}